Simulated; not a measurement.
{"material": "amorphous SiO₂/largely crystalline HfO₂ with an oxide layer of Eu", "family": "dipole layers between amorphous silica and largely crystalline hafnia", "design": {"dopant": "Eu", "codopant": null, "share": 50}, "added_cations_1e14_per_cm2": {"Eu": 7.26}, "method": "Learned potentials made this structure. NEP89 quenched the two films, and PET-MAD relaxed them, and then, with every mass set to 25 u, melted the middle of the stack at 5000 K, held it at 3200 K for 4.5 ps, cooled it to 1400 K in 9 ps and then to 100 K, and relaxed it. r²SCAN in VASP at 420 eV (PAW, Γ point, dipole correction) then relaxed it for up to 12 steps, towards 0.12 eV/Å. Atoms tagged 0 stayed where the potentials put them, and those tagged 2 moved as one body. A threshold shift is the vacuum step of a blank, which is the same stack with a layer of HfO₂, less this stack's. The learned potential is poor for open 4f shells, so it melted Y in place of Eu, and only the DFT relaxation tells the two apart. There Eu is trivalent, with its 4f electrons held in the core, so their levels are left out of the gap. Our DFT code has no PAW file of Eu, Gd or Yb with 4f in the core, so VASP calculated these cells. The undoped ones are our DFT code's.", "check_against_measurements": "This method missed its check: for six elements, differences between mean shifts were 0.32 V off, where 0.25 was allowed and predicting no change gives 0.44. That supports a large change's direction, and not its size. The other quantities are unchecked. No measured shift was compared for Eu.", "limits": "There is no silicon channel, gate metal or fixed charge, and the layer was put at the interface by hand. The potentials have no explicit long-range electrostatics. PET-MAD's energies favour large dipoles more than r²SCAN's do, so it probably exaggerates differences between layers. The slab's free faces can set its gap. The melt's height is fixed by an assumed volume for each oxide, which the added thickness mostly repeats.", "note": "This is one small glass. Its step scatters from glass to glass by 0.6 to 1.2 V, depending on the layer, so only the mean of many is a prediction. A state's shares are of its weight inside VASP's PAW spheres, and another division would give other shares.", "zero_of_the_shifts": "The blank only adds HfO₂ to HfO₂, which should shift nothing, yet its vacuum step lies 0.26 ± 0.05 V from that of the stack with no layer, for an unknown cause. So the zero of these shifts is unsure by about that much, and those from the blank were mostly more negative than the measured ones.", "threshold_shift_of_all_cells_V": {"mean": -0.406, "standard_error": 0.071, "cells": 128, "mean_from_the_stack_with_no_layer": -0.141}, "r2SCAN": {"vacuum_step_hafnia_less_silica_eV": -0.52, "slab_gap_eV": 4.364, "highest_filled_state_shares": {"O": 0.91, "Si": 0.0, "Hf": 0.09, "Eu": 0.0}, "lowest_empty_state_shares": {"O": 0.27, "Si": 0.07, "Hf": 0.19, "Eu": 0.48}, "threshold_shift_V": -1.051, "largest_force_left_eV_per_angstrom": 0.077, "dopants": {"Eu": {"effective_coordination_number": 5.57, "oxygen_bond_angstrom": 2.328, "share_of_its_oxygens_on_Si": 0.44, "share_of_its_oxygens_on_Hf": 0.56}}, "Si_O_Si_bridges": 42, "oxygens_on_one_Si": 12, "O_O_bonds": 0}, "structure_from_the_learned_potentials": {"cell_angstrom": [10.5, 10.5, 29.0], "elements": "O Si Si O O Si Si O O Si O O O O O O Si Si O O O O O Si O O O O O Si O O Si Si Si O O O O O Si O Si O O Si O Si O O O O O O Si Si Si O Si O Si O O O O O Si Si Si O O O O O O O Hf O O Hf Hf O Hf O Hf O O Hf O O O Hf O O Hf O Hf O O Hf O O O O Hf O O O Hf Hf O O O Hf O Hf O Hf O O O Hf O Hf O Hf O O O Hf O O Hf O O Hf O Hf O O O Hf O O Eu O Eu O O O Eu Eu Eu O Eu O O O Eu O Eu O O O", "tags": "01110110100100100000110011110000010110001101001101000110001101001101100012212112121121211212222111121122221221122221211121122112121112212211212211111111111111111111", "positions_angstrom": [[3.617, 1.126, 7.276], [1.654, 6.464, 13.733], [5.341, 3.578, 11.692], [7.961, 0.808, 10.066], [2.63, 7.328, 5.449], [7.045, 6.07, 11.594], [1.443, 1.682, 10.657], [6.095, 4.151, 5.686], [8.46, 8.119, 10.266], [1.507, 3.139, 6.072], [9.418, 0.23, 5.903], [1.88, 0.69, 11.89], [2.141, 4.634, 5.833], [0.182, 6.115, 5.895], [5.85, 3.118, 10.209], [10.441, 2.784, 5.74], [6.279, 2.517, 5.876], [1.749, 6.162, 6.225], [7.219, 9.412, 6.755], [8.988, 1.961, 7.826], [2.671, 2.7, 13.596], [0.334, 7.055, 14.381], [2.459, 2.173, 5.175], [8.832, 9.543, 6.856], [8.437, 0.058, 15.218], [4.337, 3.934, 15.924], [2.067, 8.336, 9.93], [1.425, 3.185, 11.262], [9.32, 8.074, 6.459], [2.61, 7.685, 8.545], [4.846, 8.746, 6.216], [6.202, 2.205, 7.475], [6.778, 5.261, 6.677], [0.972, 10.355, 12.997], [9.443, 6.507, 6.831], [0.091, 1.259, 9.898], [6.905, 7.364, 12.574], [1.699, 2.822, 7.667], [9.465, 6.393, 8.462], [7.808, 2.2, 5.425], [1.245, 7.918, 11.261], [5.905, 6.188, 10.424], [3.26, 8.761, 5.992], [0.221, 6.785, 10.782], [5.09, 1.649, 5.16], [9.194, 1.832, 6.201], [2.764, 1.575, 9.714], [2.37, 3.763, 12.467], [9.324, 9.931, 8.354], [8.437, 5.642, 10.912], [3.969, 6.852, 8.858], [2.619, 8.9, 7.47], [6.53, 4.688, 8.176], [10.135, 0.713, 13.316], [8.574, 0.888, 13.786], [3.077, 2.262, 8.303], [6.088, 8.315, 7.122], [6.265, 6.781, 6.632], [9.272, 6.77, 10.038], [3.835, 4.278, 11.786], [3.602, 1.123, 5.645], [5.43, 2.488, 12.891], [8.343, 5.433, 6.332], [1.749, 6.509, 7.833], [6.412, 4.722, 12.36], [2.037, 10.099, 14.187], [5.746, 3.326, 8.553], [9.203, 0.908, 9.076], [5.121, 7.46, 9.824], [5.972, 8.356, 8.755], [3.092, 10.142, 5.142], [4.138, 3.494, 8.403], [4.219, 6.188, 20.089], [0.244, 7.82, 21.834], [0.292, 9.572, 23.789], [5.08, 1.013, 18.632], [1.658, 9.57, 22.314], [1.551, 6.23, 20.148], [5.376, 3.739, 18.773], [6.907, 2.563, 22.333], [3.114, 7.758, 19.704], [5.496, 0.818, 21.844], [10.113, 7.315, 16.279], [4.245, 0.992, 15.768], [9.499, 4.314, 23.425], [0.207, 9.113, 16.573], [8.351, 9.568, 23.854], [0.569, 5.264, 18.678], [4.518, 9.231, 19.567], [8.018, 4.313, 22.046], [2.344, 8.213, 17.91], [6.907, 6.064, 22.332], [3.094, 9.568, 23.849], [8.353, 6.067, 23.854], [1.658, 2.569, 22.312], [7.353, 9.552, 20.26], [8.554, 7.82, 19.812], [4.466, 6.616, 17.305], [10.303, 1.102, 18.153], [6.91, 9.565, 22.328], [7.213, 7.895, 18.353], [2.597, 0.397, 17.974], [5.537, 2.563, 23.805], [5.491, 4.313, 21.846], [1.657, 6.07, 22.314], [2.773, 7.82, 22.03], [9.862, 9.335, 19.579], [8.021, 7.815, 22.041], [9.497, 7.816, 23.424], [6.43, 6.726, 16.784], [7.56, 6.002, 20.228], [5.493, 7.809, 21.846], [8.352, 2.563, 23.858], [9.499, 0.817, 23.423], [5.538, 6.062, 23.805], [6.233, 9.729, 18.507], [0.241, 4.319, 21.833], [4.957, 2.364, 17.119], [8.264, 2.421, 14.206], [5.884, 6.194, 14.866], [0.294, 2.569, 23.79], [3.163, 5.432, 16.547], [9.506, 4.01, 18.762], [4.24, 4.317, 23.426], [5.536, 9.566, 23.795], [3.892, 4.284, 19.938], [2.954, 6.558, 14.734], [2.775, 0.818, 22.028], [6.703, 2.551, 16.366], [4.24, 7.816, 23.426], [5.703, 9.025, 16.614], [8.183, 7.492, 15.781], [3.452, 0.61, 19.779], [2.771, 4.322, 22.03], [0.293, 6.067, 23.791], [0.836, 9.867, 18.301], [0.246, 0.823, 21.832], [4.241, 0.816, 23.425], [7.27, 5.054, 17.296], [2.836, 2.5, 20.224], [8.024, 0.816, 22.038], [7.54, 4.304, 19.193], [3.094, 2.569, 23.841], [3.094, 6.07, 23.846], [7.001, 8.981, 14.637], [7.671, 0.526, 18.056], [4.615, 7.288, 13.159], [1.006, 5.741, 16.728], [7.453, 2.575, 20.213], [9.804, 6.854, 18.377], [8.745, 1.638, 16.648], [6.417, 3.903, 14.623], [8.879, 0.857, 19.898], [7.542, 10.454, 12.905], [3.489, 9.436, 16.237], [2.285, 7.31, 12.408], [1.533, 4.986, 13.122], [0.49, 9.089, 12.072], [3.84, 0.96, 13.643], [1.998, 9.613, 20.202], [7.125, 9.559, 10.917], [4.892, 8.463, 11.06], [2.598, 4.515, 18.314], [4.791, 9.167, 14.06]]}, "structure_after_r2SCAN": {"cell_angstrom": [10.5, 10.5, 29.0], "elements": "O Si Si O O Si Si O O Si O O O O O O Si Si O O O O O Si O O O O O Si O O Si Si Si O O O O O Si O Si O O Si O Si O O O O O O Si Si Si O Si O Si O O O O O Si Si Si O O O O O O O Hf O O Hf Hf O Hf O Hf O O Hf O O O Hf O O Hf O Hf O O Hf O O O O Hf O O O Hf Hf O O O Hf O Hf O Hf O O O Hf O Hf O Hf O O O Hf O O Hf O O Hf O Hf O O O Hf O O Eu O Eu O O O Eu Eu Eu O Eu O O O Eu O Eu O O O", "tags": "01110110100100100000110011110000010110001101001101000110001101001101100012212112121121211212222111121122221221122221211121122112121112212211212211111111111111111111", "positions_angstrom": [[3.617, 1.126, 7.276], [1.698, 6.126, 13.736], [5.438, 3.292, 11.677], [8.018, 0.876, 10.073], [2.63, 7.328, 5.449], [7.064, 5.832, 11.543], [1.497, 1.492, 10.65], [6.095, 4.151, 5.686], [8.542, 8.0, 10.334], [1.507, 3.139, 6.072], [9.418, 0.23, 5.903], [1.921, 0.329, 11.717], [2.141, 4.634, 5.833], [0.182, 6.115, 5.895], [5.9, 2.983, 10.147], [10.441, 2.784, 5.74], [6.279, 2.517, 5.876], [1.749, 6.162, 6.225], [7.219, 9.412, 6.755], [8.988, 1.961, 7.826], [2.829, 2.184, 13.548], [0.246, 6.527, 14.2], [2.459, 2.173, 5.175], [8.832, 9.543, 6.856], [8.676, -0.378, 15.04], [4.383, 3.397, 15.814], [2.026, 8.199, 9.962], [1.458, 2.928, 11.394], [9.32, 8.074, 6.459], [2.61, 7.685, 8.545], [4.846, 8.746, 6.216], [6.202, 2.205, 7.475], [6.778, 5.261, 6.677], [1.029, 10.062, 12.888], [9.443, 6.507, 6.831], [0.162, 1.192, 9.821], [6.995, 7.056, 12.592], [1.699, 2.822, 7.667], [9.465, 6.393, 8.462], [7.808, 2.2, 5.425], [1.241, 7.62, 11.26], [5.843, 6.117, 10.464], [3.26, 8.761, 5.992], [0.237, 6.488, 10.751], [5.09, 1.649, 5.16], [9.194, 1.832, 6.201], [2.821, 1.535, 9.701], [2.519, 3.363, 12.56], [9.324, 9.931, 8.354], [8.401, 5.443, 10.758], [3.969, 6.852, 8.858], [2.619, 8.9, 7.47], [6.53, 4.688, 8.176], [10.232, 0.496, 13.14], [8.694, 0.576, 13.701], [3.077, 2.262, 8.303], [6.088, 8.315, 7.122], [6.265, 6.781, 6.632], [9.284, 6.627, 10.042], [3.925, 3.957, 11.839], [3.602, 1.123, 5.645], [5.588, 2.104, 12.746], [8.343, 5.433, 6.332], [1.749, 6.509, 7.833], [6.461, 4.474, 12.287], [2.095, 9.714, 14.039], [5.746, 3.326, 8.553], [9.242, 0.919, 9.068], [5.129, 7.429, 9.829], [5.972, 8.356, 8.755], [3.092, 10.142, 5.142], [4.138, 3.494, 8.403], [4.168, 5.403, 19.99], [0.244, 7.029, 21.56], [0.292, 8.78, 23.515], [5.107, 0.332, 18.426], [1.658, 8.779, 22.04], [1.538, 5.38, 19.877], [5.362, 3.079, 18.592], [6.907, 1.772, 22.059], [3.188, 6.994, 19.431], [5.496, 0.027, 21.57], [10.072, 6.626, 16.112], [4.329, 0.408, 15.584], [9.499, 3.523, 23.151], [0.209, 8.396, 16.373], [8.351, 8.776, 23.58], [0.539, 4.485, 18.381], [4.546, 8.486, 19.295], [8.018, 3.522, 21.772], [2.289, 7.409, 17.697], [6.907, 5.273, 22.058], [3.094, 8.777, 23.575], [8.353, 5.276, 23.58], [1.658, 1.778, 22.038], [7.376, 8.804, 20.026], [8.557, 7.05, 19.595], [4.456, 5.975, 17.332], [10.472, 0.36, 18.027], [6.91, 8.774, 22.054], [7.234, 7.219, 18.159], [2.637, -0.381, 17.749], [5.537, 1.772, 23.531], [5.491, 3.522, 21.572], [1.657, 5.279, 22.04], [2.773, 7.029, 21.756], [9.882, 8.517, 19.324], [8.021, 7.024, 21.767], [9.497, 7.025, 23.15], [6.359, 6.199, 16.624], [7.565, 5.193, 19.922], [5.493, 7.018, 21.572], [8.352, 1.772, 23.584], [9.499, 0.025, 23.149], [5.538, 5.27, 23.531], [6.286, 9.085, 18.293], [0.241, 3.527, 21.559], [4.934, 1.736, 16.951], [8.388, 2.078, 14.219], [5.742, 5.736, 14.748], [0.294, 1.778, 23.516], [3.173, 4.88, 16.397], [9.426, 3.206, 18.24], [4.24, 3.526, 23.153], [5.536, 8.774, 23.521], [3.821, 3.546, 19.73], [2.925, 6.432, 14.797], [2.775, 0.026, 21.754], [6.728, 1.904, 16.36], [4.24, 7.025, 23.153], [5.739, 8.358, 16.438], [8.168, 6.869, 15.621], [3.485, -0.163, 19.538], [2.771, 3.531, 21.756], [0.293, 5.276, 23.517], [0.881, 9.07, 18.104], [0.246, 0.032, 21.558], [4.241, 0.025, 23.151], [7.17, 4.432, 16.918], [2.822, 1.724, 19.95], [8.024, 0.024, 21.764], [7.454, 3.548, 18.831], [3.094, 1.777, 23.567], [3.094, 5.279, 23.572], [7.141, 8.534, 14.51], [7.767, -0.213, 17.794], [4.648, 6.799, 13.031], [0.998, 5.039, 16.486], [7.468, 1.868, 19.92], [9.776, 6.055, 18.158], [8.935, 1.188, 16.594], [6.549, 3.486, 14.708], [8.958, 0.109, 19.691], [7.585, 10.244, 12.825], [3.456, 8.772, 15.956], [2.271, 6.911, 12.35], [1.837, 4.57, 13.38], [0.469, 8.755, 12.084], [4.061, 0.42, 13.421], [2.043, 8.817, 19.955], [7.168, 9.54, 10.789], [4.914, 8.43, 11.058], [2.61, 3.805, 18.035], [4.868, 8.703, 13.932]]}, "run_times": ["melt and quench of 2 cells with the learned potential PET-MAD, 64 runs (164 atoms): 2,331 to 5,099 s each on 4 vCPUs (AMD EPYC, Intel Xeon).", "r²SCAN relaxation in VASP, 128 runs (164 atoms): 930 to 4,250 s each on 16 vCPUs (AMD EPYC, Intel Xeon).", "HSE06 single point in VASP, 4 runs (164 atoms): 1,273 to 1,551 s each on 16 vCPUs (AMD EPYC)."]}